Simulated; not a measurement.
{"formula": "Fe4Rh2GaSi", "space_group": "P-4m2", "property": "magnetic ground state among collinear orders", "method": {"name": "r²SCAN", "program": "dft", "known_error": "On metals of V to Ni other than oxides and halides in our tests, it told rightly whether a magnet has a net moment or is an antiferromagnet in 82 of 96, made strong magnets' net moments 14% too large on average, and gave moments to 13 of 22 that have no magnetic order. Its competing phases and elements may have used any of our builds. Put on one zero, their energies agreed within 0.13 meV per atom in nine of ten, but about one magnetic run in fifty ended in another state."}, "notes": ["The moments are spins alone, and a site's is that within a sphere whose radius is about 0.4 of its atom's shortest bond.", "A label such as Fe1 counts that element's sites, in the structure's order.", "Moments that are too large can reverse the polarisation's sign, as they do in iron.", "r²SCAN puts the magnetic metals Cr, Fe and Co too low in energy beside many of their compounds, so one that has been made can seem unstable, most of all where that element is among its competing phases.", "In our tests r²SCAN made most magnetic metals' net moments too large, a few by over half. A weak moment can be several times too large, and even a large one may not be real."], "caution": "Some of these results are doubtful; see the notes after them.", "structure": {"cell": {"a": 4.119, "c": 5.832}, "sites": [["Fe", "1a", 0, 0, 0], ["Fe", "1c", 0.5, 0.5, 0.5], ["Fe", "2g", 0, 0.5, 0.2555], ["Rh", "2g", 0, 0.5, 0.7413], ["Ga", "1b", 0.5, 0.5, 0], ["Si", "1d", 0, 0, 0.5]], "relaxed_in": "r²SCAN", "starting_structure": "a calculated one from the Open Quantum Materials Database"}, "values": {"magnetic_order": "ferromagnetic", "kind_of_order_is_decided_in_this_method": true, "net_moment_μB_per_formula_unit": 10.63, "magnetisation_T": 1.25, "site_moments_μB": {"Fe1": 3.02, "Fe2": 2.96, "Fe3": 2.26, "Rh": 0.38, "Ga": -0.07, "Si": -0.07}, "spin_polarisation_at_fermi_level_percent": -21, "list_of_orders": [{"order": "parallel spins", "energy_meV_per_magnetic_atom": 0}, {"order": "spins opposed in half of the Fe2–Fe3 pairs at 2.51 Å, none of the Fe1–Fe3 pairs at 2.54 Å and 1/3 at 4.83 Å", "energy_meV_per_magnetic_atom": 95}, {"order": "spins opposed in 1/4 of the Fe2–Fe3 pairs at 2.51 Å, 1/4 of the Fe1–Fe3 pairs at 2.54 Å and 7/12 at 4.83 Å", "energy_meV_per_magnetic_atom": 130}, {"order": "spins opposed in all of the Fe2–Fe3 pairs at 2.51 Å, none of the Fe1–Fe3 pairs at 2.54 Å and none at 4.83 Å", "energy_meV_per_magnetic_atom": 218}]}, "ground_state": {"method": "r²SCAN", "program": "dft", "energy_above_hull_meV_per_atom": 66}, "notes_on_the_results": {"notes": ["By their coarse meshes of k-points, the list's energies can be several meV off.", "The polarisation is averaged over about 0.1 eV, and is negative since it favours the minority spin.", "This is the lowest state found from 19 collinear starts. The list's distances and energies, per Fe, are from rougher runs with fewer k-points, on the structure relaxed from parallel spins. With the two compared states relaxed and with the full k-points, the best other state of short period (spins opposed in 1/4 of the Fe2–Fe3 pairs at 2.51 Å, 1/4 of Fe1–Fe3 at 2.54 Å and 3/4 at 4.83 Å) lies 139 meV per Fe higher. An order that turns over less often, as with two layers up and two down, or unevenly, as with one spin in four, lies closer to parallel spins, at +81 meV per Fe with the full k-points, but isn't counted as the best other state. At least one more order whose period is longer than the shortest in its direction lies closer too, and isn't counted either. The list leaves out further states, from +136 up."]}}